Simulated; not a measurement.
{"formula": "FrPuSbO6", "space_group": "Imma", "property": "altermagnetism and spin splitting", "method": {"name": "r²SCAN+U (U = 1 eV on Pu)", "program": "dft", "known_error": "Its classing of a given order agreed with a second analysis for all 137 antiferromagnets in our tests, and r²SCAN overstated the largest splitting by 40% in the one metal that we set against photoemission (Yang et al., arXiv:2405.12575)."}, "notes": ["The remaining notes are on the crystal's structure and ground state.", "Nearly all the compounds of Fr from which the hull is built are copies of like elements' compounds, so a missing competing phase is likelier than usual.", "The moments on plutonium are the spins alone, without the orbital moment, which opposes the spin and is usually as large or larger. The real moments on plutonium, and their order, may be quite different, or they may vanish.", "With spin–orbit coupling a gap in r²SCAN+U is usually too narrow, so it needn't be nearer the real one than the gap without.", "r²SCAN+U can choose the wrong magnetic order, or give one to a crystal that really has none."], "values": {"is_altermagnet": true, "largest_spin_moment_within_a_sphere_μB": 2.13, "wave_type": "d", "mean_splitting_in_the_top_1_eV_of_filled_states_eV": 0.032, "mean_splitting_in_the_bottom_1_eV_of_empty_states_eV": 0.021, "largest_splitting_in_those_filled_states_eV": 0.256, "is_clearly_below_other_sorts_of_order": true, "best_other_order_less_best_altermagnet_meV_per_magnetic_atom": 1.8}, "structure": {"cell": {"a": 7.296, "b": 7.821, "c": 10.748}, "sites": [["Fr", "4e", 0, 0.25, 0.6201], ["Pu", "4a", 0, 0, 0], ["Sb", "4c", 0.25, 0.25, 0.25], ["O", "4e", 0, 0.25, 0.3166], ["O", "4e", 0, 0.25, 0.9305], ["O", "16j", 0.1959, 0.067, 0.1262]], "relaxed_in": "r²SCAN+U (U = 1 eV on Pu)", "starting_structure": "a guess, made by putting other elements into another crystal's structure, with its cell estimated from like compounds, by learned potentials and a fit to DFT's volumes"}, "ground_state": {"method": "r²SCAN+U", "program": "dft", "energy_above_hull_meV_per_atom": 52, "magnetic_order": "antiferromagnetic"}, "notes_on_the_results": {"notes": ["In the calculated order, spins are opposed in all of the Pu–Pu pairs at 3.91 Å. The real crystal's pattern can be another.", "It is an altermagnet, of d-wave type. No translation or inversion takes one spin's atoms to the other's, but a twofold rotation does. So the two spins' bands are split, with a sign that changes across two surfaces through Γ. Of the orders that were searched, the best that isn't an altermagnet lies 1.8 meV per Pu higher. That compares the best order of each sort on the structure and k-points of the search's rougher runs, and so leaves out what each gains by relaxing. An order that alternates from cell to cell is no altermagnet. For each of the 4 distinct ways to double the cell, the one that is most like this order was also run, with no atom moved from this order's own relaxed structure. The lowest of those, which alternates across the (101) planes, lies 1.8 meV per Pu higher. The energy that is given for the best other order counts the lowest of the doubled cells too.", "The splittings leave out spin–orbit coupling, and are between each band and the same band of the other spin at its k-point. A mean splitting is over a mesh of 251 k-points that is skewed to keep off the planes where symmetry allows no splitting. The largest splitting found in the top 1 eV of the filled states is 0.26 eV, between −0.96 and −0.70 eV from the valence top, at a point near k = (0, 0.42, 0.5). Bands are paired in order of energy, which understates a splitting where they cross. Here k is in the reciprocal axes of the conventional cell."]}, "run_times": {"this_property": ["r²SCAN+U single point with band energies (18 atoms, 5×5×5 k-mesh, bands at 125 k-points, spin-polarised): 2.0 min on 16 vCPUs (Intel Xeon).", "r²SCAN+U single point, 5 runs (spin-polarised): from 26 s (18 atoms, 4×4×4 k-mesh) to 1.9 min (36 atoms, 32 k-points) on 16 vCPUs, summing to 7.2 min.", "Together these used 2.4 vCPU-hours."]}}